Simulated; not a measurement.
{"property": "XPS core-level shifts at a defect", "host": "α-quartz SiO₂", "formula": "SiO2", "space_group": "P3_221", "defect": "an interstitial F next to an interstitial H", "symbol": "F_i–H_i(0)", "charge": 0, "series": ["Core-level shifts of F in α-quartz SiO₂", "Core-level shifts of the host's atoms around an interstitial guest next to an interstitial H in α-quartz SiO₂"], "method": "Every value is calculated by DFT, and not measured, in the plane-wave PAW program VASP 6.6.1. The cell has 144 sites, on a lattice from r²SCAN in our DFT code, with one mean-value k-point, a cutoff of 410 eV and the PAW files F, H, O and Si_GW. The start is the lowest state of this charge in an earlier search of many sites, shapes and spins, in r²SCAN and HSE06. Its relaxation is in the meta-GGA r²SCAN, as a closed shell. That state's bonds, charges and core levels are used to choose at most three atoms, within 5.5 Å of the defect. On that structure, r²SCAN, the screened hybrid HSE06 and the GGA PBEsol give each one's binding energy as the difference of two total energies (ΔSCF), without and with a whole core hole. Its electron leaves the cell, the valence electrons relax, and the atoms and the other core electrons are held. The hole has no spin, and there is no spin–orbit coupling. Such an energy holds a constant of the PAW file, so only its shift is given, from a reference in the same supercell. Our own code aligns each cell with the perfect one by its far atoms' core levels, and takes out the potential of a charged defect's images, as Kumagai and Oba's point charges (Phys. Rev. B 89, 195205) in the crystal's calculated static permittivity. Bader charges are from critic2, with the smooth valence density summed in the whole density's basins, so they can differ from all-electron ones. The warm-ups start from neutral atoms' density, which in a charged cell draws a harmless warning from VASP's mixer (BRMIX).", "definitions": "A positive shift is to a higher binding energy. It's that between two peaks of one sample, with one Fermi level, in the limit of few defects. A defect that moves the Fermi level also moves all the peaks together, which isn't counted. A charged defect's own potential is counted, with no screening by free carriers or by a nearby defect of the other sign. The initial-state part is from the Kohn–Sham core level in the ground state, and the screening part is the rest, which is negative where the electrons screen the hole better than at the reference. The final state is the one that an SCF with a closed shell reached, and there are no satellites, widths or intensities. Few atoms lie beside a dilute defect, so a shift doesn't show that its peak could be seen. A small v is a vacancy.", "lab_check": "This method missed its lab check, whose mark was a mean miss of 25%. On 36 shifts of a host's atom with one or two known bonds changed, r²SCAN's mean miss was 0.63 eV, or 56% of the measured shifts' mean size (59% in HSE06 and 52% in PBEsol). Of the 34 that were measured at 0.3 eV or more, it gave 33 the right sign and 1 almost no shift, but it gave the smaller shift of Si–H in silicon the wrong sign. All are lines of O, C, Si, Ge or As, so no metal's line was checked, and none was measured at a lone defect in a bulk crystal. They are of the same bond at a surface, at an interface or in a film, where its strain, screening and charge differ. Our shift was too large in 13 of the 14 where our defect was charged (mostly O–H), and too small in 15 of the 22 where it was neutral. On 6 shifts between two forms of a guest, mostly in heavily doped or implanted samples, r²SCAN's mean miss was 2.55 eV (89%), with every sign right. Most of that miss is from two shifts in SiO₂ between forms of opposite charge, which it made about 2.5 times too large.", "known_error": "In our tests in r²SCAN, a cell about twice as large moved 35 shifts at 16 charged defects by a mean 0.02 eV (1.5% of their mean size) and at most 0.08, and 12 shifts at 6 neutral ones by a mean 0.04 eV (6%) and at most 0.15, at a deep defect in silicon. A cutoff of 600 eV with harder PAW files for the light elements moved 20 shifts by a mean 0.01 eV (0.7%). Like atoms' core levels in the perfect cells differ by up to 0.04 eV, and mostly by under 0.01, so a shift of under 0.1 eV means little. Searching 61 defects again, with three times the random moves, found a lower state at 7 of their 183 stable charges (4%).", "notes": ["H has no core level.", "In our tests on a few gas molecules, the frozen core of this PAW file for Si made Si 2p shifts about 10% larger than all-electron ΔSCF's in PySCF with bonds to F or Cl, and about 20% with bonds to O."], "lines": [{"line": "F 1s", "atom": "F1", "which": "the defect's own F", "neighbours_in_r²SCAN": "1 Si at 1.62 Å", "Bader_charge_in_r²SCAN_e": -0.87, "against": "the line of F_O(+1) in the same crystal", "shift_eV": {"r²SCAN": -4.74, "HSE06": -4.78, "PBEsol": -4.61}, "agreement_between_methods": "The three methods agree on the sign. They span 0.17 eV, or 4% of their mean size.", "parts_in_r²SCAN_eV": {"initial_state": -4.84, "screening": 0.1}, "alignment_and_images_included_in_r²SCAN_eV": -0.68, "reference_sites_in_r²SCAN": [{"neighbours": "2 Si at 1.74 to 1.77 Å", "Bader_charge_e": -0.88}]}, {"line": "Si 2p", "atom": "Si4", "which": "the Si whose bonds the defect changes most, or one of several such, which is on or near a site of its own, 1.6 Å from the nearest part of the defect", "neighbours_in_r²SCAN": "3 O at 1.60 to 1.62 Å and 1 F at 1.62 Å", "Bader_charge_in_r²SCAN_e": 3.24, "against": "the line of Si in the perfect crystal", "shift_eV": {"r²SCAN": 0.18, "HSE06": 0.19, "PBEsol": 0.13}, "agreement_between_methods": "The three methods agree on the sign. They span 0.06 eV, or 36% of their mean size.", "parts_in_r²SCAN_eV": {"initial_state": 0.17, "screening": 0.01}, "alignment_and_images_included_in_r²SCAN_eV": 0.04, "reference_sites_in_r²SCAN": [{"neighbours": "4 O at 1.61 to 1.62 Å", "Bader_charge_e": 3.23}]}, {"line": "O 1s", "atom": "O3", "which": "an O that is bonded to H, and is on or near a site of its own, 1.0 Å from the nearest part of the defect", "neighbours_in_r²SCAN": "1 H at 0.97 Å and 1 Si at 1.65 Å", "Bader_charge_in_r²SCAN_e": -1.5, "against": "the line of O in the perfect crystal", "shift_eV": {"r²SCAN": 0.55, "HSE06": 0.57, "PBEsol": 0.52}, "agreement_between_methods": "The three methods agree on the sign. They span 0.05 eV, or 9% of their mean size.", "parts_in_r²SCAN_eV": {"initial_state": 0.45, "screening": 0.1}, "alignment_and_images_included_in_r²SCAN_eV": 0.04, "reference_sites_in_r²SCAN": [{"neighbours": "2 Si at 1.61 to 1.62 Å", "Bader_charge_e": -1.62}]}], "structure_in_r²SCAN": {"shape": "One F lies between the sites, with 1 Si at 1.62 Å. One H lies between the sites, with 1 O at 0.97 Å. Those two atoms are 4.35 Å apart. Of the host's other atoms, these have drawn apart: O–Si from 1.61 to 2.29 Å.", "largest_force_eV_per_Å": 0.02, "triplet_above_the_closed_shell_at_this_structure_and_k_point_eV": 6.9, "nearest_and_most_shifted_atoms": {"columns": "atom, x, y and z (Å from the defect's middle), Bader charge (e), and initial-state shift (eV; F 1s, O 1s and Si 2p) from its own site in the perfect crystal, or for one of the defect's own atoms from its reference", "rows": ["F1 -0.302 -1.925 0.960 -0.87 -4.84", "H2 0.302 1.926 -0.960 +0.70 –", "O3 -0.581 1.560 -0.782 -1.50 +0.45", "Si4 -0.362 -0.495 0.212 +3.24 +0.17", "O5 1.978 3.090 -1.165 -1.62 +0.43", "Si6 -1.771 2.048 -1.814 +3.22 +0.11", "O7 -1.766 -0.008 0.796 -1.61 -0.22", "O8 -0.287 -0.990 -1.332 -1.61 -0.09", "O9 0.986 0.196 0.791 -1.61 -0.06", "O10 -1.531 -4.152 0.724 -1.61 -0.25", "O11 -0.323 -3.441 3.043 -1.61 -0.14", "O12 2.086 0.856 -2.484 -1.62 +0.17", "O13 1.668 -1.642 2.637 -1.61 -0.16", "O14 -1.002 2.653 -3.098 -1.62 +0.10", "O15 1.546 -2.820 -0.815 -1.61 -0.11", "Si16 -0.427 -4.515 1.834 +3.24 -0.10", "Si17 3.002 2.011 -1.829 +3.23 +0.21", "Si18 1.997 4.250 -0.010 +3.23 +0.18", "Si19 -3.033 -0.089 1.763 +3.23 -0.19", "O20 -4.223 0.467 0.849 -1.61 -0.31"]}, "references": {"F_O(+1)": "One F lies on a 2-fold site of O, with 2 Si at 1.74 to 1.77 Å."}, "primitive_cell_Å": ["4.9192 0.0000 0.0000", "-2.4596 4.2602 0.0000", "0.0000 0.0000 5.4160"], "supercell_matrix": [[-2, 1, 0], [-2, -3, 0], [2, 1, 2]], "nearest_image_Å": 13}, "run_times": ["r²SCAN relaxation in VASP, with core levels and a triplet's single point, 2 runs (144 to 146 atoms): 1,418 to 1,428 s each on 16 vCPUs (AMD EPYC).", "r²SCAN relaxation of the perfect cell in VASP, with core levels and Bader charges (144 atoms): 271 s on 16 vCPUs (Intel Xeon).", "r²SCAN single point in VASP, and its Bader charges in critic2, 3 runs (144 to 146 atoms): 191 to 199 s each on 16 vCPUs (AMD EPYC, Intel Xeon).", "r²SCAN single points without a core hole and with each, in VASP, from a semilocal warm-up, 4 runs (144 to 146 atoms): 193 to 945 s each on 16 vCPUs (AMD EPYC, Intel Xeon).", "HSE06 single point without a core hole, in VASP, from a semilocal warm-up, 3 runs (144 to 146 atoms): 603 to 750 s each on 16 vCPUs (AMD EPYC).", "HSE06 single point with a core hole, in VASP, from a semilocal warm-up, 6 runs (144 to 146 atoms): 644 to 1,044 s each on 16 vCPUs (AMD EPYC, Intel Xeon).", "PBEsol single points without a core hole and with each, in VASP, from a semilocal warm-up, 4 runs (144 to 146 atoms): 118 to 290 s each on 16 vCPUs (AMD EPYC, Intel Xeon).", "PBEsol single point without a core hole, in VASP, from a semilocal warm-up (144 atoms): 74 s on 16 vCPUs (Intel Xeon)."]}